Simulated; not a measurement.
{"film": "amorphous In–Ga–Zn oxide (In:Ga:Zn = 2:1:1)", "defect": "an oxygen vacancy", "method": "Plane-wave PAW DFT in VASP 6.6.1, with the potentials In_d, Ga_d_GW, Zn, O and H, at 450 eV, in a periodic amorphous cell of about 72 metal atoms, made self-consistent at the one k-point (¼, ¼, ¼). Each run begins with a rough one in PBEsol, which in a charged cell gives a BRMIX warning, as it starts from neutral atoms. Every run is a single point at a structure that r²SCAN relaxed in our DFT code, in a cell that a learned potential had quenched. A defect's structure is a minimum from a search about one site. It needn't be the lowest there, nor its charge the stable one. The cell has one defect for about 100 O, and a uniform background cancels any charge. Its O are matched to the perfect film's by the least movement, which also names any vacant site, and a distance from the defect is from the nearest of that site and its H. r²SCAN and LAK are meta-GGAs, and HSE06 is a screened hybrid. A quadrupole coupling, as NMR sees it, is C_Q = eQV_zz/h, where V_zz is the largest principal value in size of the electric field gradient at the nucleus, with the atoms at rest and no spin. η is that tensor's asymmetry, from 0 to 1, and near 1 the sign of C_Q means little. Q is 2.85783 for ²H, −25.58 for ¹⁷O, 772 for ¹¹⁵In, 107 for ⁷¹Ga and 122 for ⁶⁷Zn, in mb (Pyykkö, Mol. Phys. 116, 1328, 2018), the last good to 8%. The cores are frozen, so their polarisation is left out. The atoms described are any H, any hydroxyl's O, the nearest metal to any H on metal and, where electrons are trapped, the nearby metal or pair of metals whose spheres gain most s electrons in r²SCAN. Beside an H, those must also match the metals that hold the electrons in our DFT code. If that leaves no O or no metal, the most changed one is added, which is that within 4 Å whose 1s level the defect moves most, up or down. In, Ga and Zn count as bonded to O within 2.65, 2.35 and 2.5 Å, and to H within 2.45, 2.2 and 2.25, and H to O within 1.3.", "film's_making": "The film is modelled by 8 cubic, periodic and stoichiometric cells of 171 atoms, with no surface and no hydrogen of their own. A learned potential cooled each from a melt, at 10 K/ps from 1,900 to 700 K, at no pressure. r²SCAN relaxed the cells to zero pressure, though a cube keeps a shear stress of about 1 GPa, and aged them: it put a vacancy (neutral, and +2) or a proton at each O, or a hydride beside each metal atom, relaxed, undid that and relaxed again, and kept any form that was over 0.04 eV lower with no O–O or metal–metal bond. A wider search can still find lower ones. A sputtered or ALD film isn't made so, and its structure may differ.", "known_errors": "Against PySCF's r²SCAN with all electrons in 11 small molecules, the gradients at In, Ga and Zn were on average 10 to 12% too small with the usual potentials, and 2 to 4% with semicore ones, which free the next s and p shells. With either they were about 4% too small at O, and 3% too large at H. In four cells of amorphous InGaZnO₄, semicore potentials raised In's by 10%, Ga's by 9% and Zn's by 4%. No value here is corrected for that. In five defects' cells with the usual potentials, a cutoff of 600 eV or four k-points moved an element's in r²SCAN by under 1% on average. No larger cell was tried, and no second code has repeated a film.", "lab_check": "Against seven measured couplings of Zn, Ga and O in crystalline oxides and hydroxides, r²SCAN's median miss was 20%, which misses our bar of 15%, LAK's 20% and HSE06's 18%. r²SCAN's were 20 to 26% too small at three Ga, 43% at the one Zn, and up to 17% too large at three O. With semicore potentials, which we tried afterwards, its median miss was 18%. We found none at In or H, or in a film.", "series": "Quadrupole couplings: oxygen vacancies in amorphous In–Ga–Zn oxide (In:Ga:Zn = 2:1:1)", "cell": {"name": "cell 2, site 107", "atoms_with_no_defect": "In36 Ga18 Zn18 O99", "side_Å": 13.01, "film's_density_g/cm³": 6.1}, "charge": "+2", "metals_about_the_vacant_site_in_the_perfect_film": "In3Zn", "atoms_within_4_Å_of_the_defect_or_described_below,_by_their_numbers_in_this_cell,_xyz_in_Å": "the vacant site: 0.00 0.00 0.00; In 31: -0.28 -1.96 1.00; In 5: 1.78 0.85 1.02; O 118: -1.87 -0.59 1.40; In 6: -2.27 0.81 -0.22; O 92: 0.89 -0.73 2.24; O 125: 2.42 -0.23 -1.22; O 98: 0.11 1.95 1.91; O 100: 0.45 -2.50 -1.07; O 167: 1.50 2.34 -0.41; Zn 57: 1.02 -1.28 -2.36; O 148: -1.82 0.22 -2.23; O 82: -1.87 2.83 -0.36; O 106: 0.81 0.23 -3.51; In 10: 0.10 3.57 0.60; O 155: 1.41 -3.15 1.40; Ga 53: -0.79 1.13 -3.48; O 91: -1.65 -3.39 0.49; O 90: 3.50 -0.88 1.22; O 136: -3.77 -0.65 -0.66; Ga 44: 2.46 -1.89 2.41", "about_this_form": ["The film doesn't go back once this defect is undone, so its changes include a lasting rearrangement."], "nuclei": [{"nucleus": "¹⁷O of atom 100", "is": "the most changed O within 4 Å", "neighbours_(and_how_many_O_each_metal_has)": "Zn at 1.87 Å (4 O), In at 2.16 Å (6 O), In at 2.25 Å (5 O), In at 2.26 Å (5 O)", "from_the_defect_Å": 2.75, "in_the_perfect_film": "Zn at 1.92 Å (4 O), In at 2.12 Å (5 O), In at 2.14 Å (6 O), In at 2.56 Å (6 O)", "moved_from_there_Å": 0.27, "in_the_perfect_film_in_r²SCAN": {"C_Q_MHz": 3.77, "η": 0.2}, "C_Q_MHz": {"r²SCAN": 0.41, "LAK": 0.49, "HSE06": 0.39}, "η": {"r²SCAN": 0.64, "LAK": 0.65, "HSE06": 0.81}}, {"nucleus": "¹¹⁵In of atom 31", "is": "the most changed metal within 4 Å", "neighbours": "O at 2.05, 2.10, 2.10, 2.14 and 2.26 Å; nearest metal In at 3.07 Å", "from_the_defect_Å": 2.22, "in_the_perfect_film": "O at 2.05, 2.11, 2.12, 2.16, 2.17 and 2.56 Å; nearest metal In at 3.05 Å", "moved_from_there_Å": 0.14, "in_the_perfect_film_in_r²SCAN": {"C_Q_MHz": 274, "η": 0.64}, "C_Q_MHz": {"r²SCAN": 467, "LAK": 460, "HSE06": 488}, "η": {"r²SCAN": 0.38, "LAK": 0.38, "HSE06": 0.4}}], "other_atoms_within_4_Å": {"columns": "the atom (and its neighbours), its distance from the defect in Å, C_Q in MHz in the perfect film in r²SCAN, the same here in r²SCAN, LAK and HSE06, and η here in r²SCAN", "rows": ["In 5 (6 O) 2.22 157 -151 -149 -159 0.85", "O 118 (In4) 2.41 -4.31 3.95 3.83 4.05 0.68", "In 6 (5 O, was 6 O) 2.42 143 323 317 340 0.49", "O 92 (In3Ga) 2.52 2.32 -2.57 -2.52 -2.61 0.89", "O 125 (In3Zn, was In2GaZn) 2.71 -2.44 2.07 1.92 2.24 0.52", "O 98 (In2Zn) 2.73 2.53 3.31 3.04 3.54 0.79", "O 167 (In2Ga) 2.81 4.74 4.24 3.91 4.46 0.43", "Zn 57 (4 O) 2.87 29.3 -32.2 -32.3 -33.9 0.42", "O 148 (InGa2) 2.89 4.56 4.78 4.37 5.06 0.15", "O 82 (In3Ga) 3.41 -2.33 -2.69 -2.50 -2.85 0.72", "O 106 (InGaZn) 3.61 4.63 4.60 4.32 4.77 0.55", "In 10 (6 O, was 7 O) 3.62 -121 178 177 187 0.99", "O 155 (In2GaZn) 3.72 -0.89 1.15 1.22 1.06 0.37", "Ga 53 (4 O) 3.75 -11.7 -8.7 -8.6 -9.2 0.70", "O 91 (In3) 3.80 3.45 2.95 2.68 3.17 0.57", "O 90 (In3Ga) 3.81 -2.76 2.55 2.39 2.65 0.65", "O 136 (In3Ga) 3.88 -1.39 1.73 1.66 1.79 0.53", "Ga 44 (5 O) 3.93 12.8 12.0 12.0 12.4 0.24"]}, "run_times": ["r²SCAN ground state, with core levels and field gradients, in VASP, 2 runs (170 to 171 atoms): 487 to 665 s each on 16 vCPUs (AMD EPYC).", "LAK ground state, with core levels and field gradients, in VASP (170 atoms): 728 s on 16 vCPUs (Intel Xeon).", "HSE06 ground state, with core levels and field gradients, in VASP (170 atoms): 3,341 s on 16 vCPUs (AMD EPYC)."]}